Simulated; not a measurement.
{"series": "Ions by the loss of Et from BEtClₙ, in the gas", "what_changes": "the number of Cl ligands, n", "about": "These values are gathered from the members' own records, and the series may have further members that aren't given here. A pair of members is compared in the methods that have both. The methods disagree on it if two put it in opposite orders, each by more than any stated margin, and it's otherwise too close to tell if one is within that margin. Signs are counted likewise. A percentage is null where the mean size is within the margin. Agreement between methods doesn't show that they're right.", "quantities": [{"quantity": "the threshold at 0 K of dissociative attachment, with the electron on what is lost, in eV", "methods_and_checks": ["A threshold is the least energy that an electron has to bring for the parts at rest, with no barrier or resonance calculated, and a negative one means that the step gives out energy. Single points in PySCF, in a triple-zeta basis with diffuse functions (quadruple zeta for CCSD(T)), on ωB97X-D3(BJ) structures, with a shared spin–orbit shift and, unless the value is vertical, zero-point energy. A member may never have been made. Each ion has the lowest form that any start reached. Other isomers weren't searched for, and may lie lower. Thresholds of attachment aren't checked against measurements."], "members": [{"member": "e⁻ + BEt → B + C2H5⁻", "ωB97M-V": 4.08, "PBE0-D3(BJ)": 4.07, "r²SCAN-D4": 3.93, "B2GP-PLYP-D3(BJ)": 3.98, "CCSD(T)": 3.92}, {"member": "e⁻ + BEtCl → BCl + C2H5⁻", "ωB97M-V": 2.78, "PBE0-D3(BJ)": 3.25, "r²SCAN-D4": 3.25, "B2GP-PLYP-D3(BJ)": 3.02, "CCSD(T)": 2.7}, {"member": "e⁻ + BEtCl2 → BCl2 + C2H5⁻", "ωB97M-V": 4.71, "PBE0-D3(BJ)": 4.63, "r²SCAN-D4": 4.44, "B2GP-PLYP-D3(BJ)": 4.65, "CCSD(T)": 4.6}], "agreement": {"margin": 0.05, "all methods": {"on_each_member's_sign": {"agree": 3, "disagree": 0}, "on_each_pair's_order": {"agree": 3, "disagree": 0}}, "PBE0-D3(BJ) against ωB97M-V": {"on_each_member's_sign": {"agree": 3, "disagree": 0}, "on_each_pair's_order": {"agree": 3, "disagree": 0}, "mean_difference": 0.127, "mean_absolute_difference_as_percent_of_the_mean_size": 4.8, "mean_absolute_difference_in_changes_between_members_as_percent_of_their_mean_size": 28.5}, "r²SCAN-D4 against ωB97M-V": {"on_each_member's_sign": {"agree": 3, "disagree": 0}, "on_each_pair's_order": {"agree": 3, "disagree": 0}, "mean_difference": 0.0167, "mean_absolute_difference_as_percent_of_the_mean_size": 7.7, "mean_absolute_difference_in_changes_between_members_as_percent_of_their_mean_size": 38.3}, "B2GP-PLYP-D3(BJ) against ωB97M-V": {"on_each_member's_sign": {"agree": 3, "disagree": 0}, "on_each_pair's_order": {"agree": 3, "disagree": 0}, "mean_difference": 0.0267, "mean_absolute_difference_as_percent_of_the_mean_size": 3.5, "mean_absolute_difference_in_changes_between_members_as_percent_of_their_mean_size": 17.6}, "CCSD(T) against ωB97M-V": {"on_each_member's_sign": {"agree": 3, "disagree": 0}, "on_each_pair's_order": {"agree": 3, "disagree": 0}, "mean_difference": -0.117, "mean_absolute_difference_as_percent_of_the_mean_size": 3.0, "mean_absolute_difference_in_changes_between_members_as_percent_of_their_mean_size": 4.1}}}, {"quantity": "the threshold at 0 K of dissociative ionisation, in eV", "methods_and_checks": ["A threshold is the least energy that an electron has to bring for the parts at rest, with no barrier or resonance calculated, and a negative one means that the step gives out energy. Single points in PySCF, in a triple-zeta basis with diffuse functions (quadruple zeta for CCSD(T)), on ωB97X-D3(BJ) structures, with a shared spin–orbit shift and, unless the value is vertical, zero-point energy. A member may never have been made. Each ion has the lowest form that any start reached. Other isomers weren't searched for, and may lie lower. The check that follows covers only the members that are marked as within it. On 16 measured thresholds of dissociative ionisation (of halomethanes, three hydrides and three carbonyls), ωB97M-V is off by a mean of 0.25 eV (2.1%), which passes the limit of 3% that was set beforehand, as do its trends."], "members": [{"member": "e⁻ + BEt → B⁺ + C2H5 + 2 e⁻", "ωB97M-V": 12.08, "PBE0-D3(BJ)": 12.33, "r²SCAN-D4": 12.25, "B2GP-PLYP-D3(BJ)": 12.1, "CCSD(T)": 11.93}, {"member": "e⁻ + BEtCl → BCl⁺ + C2H5 + 2 e⁻", "ωB97M-V": 12.47, "PBE0-D3(BJ)": 12.56, "r²SCAN-D4": 12.36, "B2GP-PLYP-D3(BJ)": 12.42, "CCSD(T)": 12.47}, {"member": "e⁻ + BEtCl2 → BCl2⁺ + C2H5 + 2 e⁻", "ωB97M-V": 11.67, "PBE0-D3(BJ)": 11.68, "r²SCAN-D4": 11.48, "B2GP-PLYP-D3(BJ)": 11.61, "CCSD(T)": 11.72}], "agreement": {"margin": 0.05, "all methods": {"on_each_member's_sign": {"agree": 3, "disagree": 0}, "on_each_pair's_order": {"agree": 3, "disagree": 0}}, "PBE0-D3(BJ) against ωB97M-V": {"on_each_member's_sign": {"agree": 3, "disagree": 0}, "on_each_pair's_order": {"agree": 3, "disagree": 0}, "mean_difference": 0.117, "mean_absolute_difference_as_percent_of_the_mean_size": 1.0, "mean_absolute_difference_in_changes_between_members_as_percent_of_their_mean_size": 30.0}, "r²SCAN-D4 against ωB97M-V": {"on_each_member's_sign": {"agree": 3, "disagree": 0}, "on_each_pair's_order": {"agree": 3, "disagree": 0}, "mean_difference": -0.0433, "mean_absolute_difference_as_percent_of_the_mean_size": 1.3, "mean_absolute_difference_in_changes_between_members_as_percent_of_their_mean_size": 45.0}, "B2GP-PLYP-D3(BJ) against ωB97M-V": {"on_each_member's_sign": {"agree": 3, "disagree": 0}, "on_each_pair's_order": {"agree": 3, "disagree": 0}, "mean_difference": -0.03, "mean_absolute_difference_as_percent_of_the_mean_size": 0.4, "mean_absolute_difference_in_changes_between_members_as_percent_of_their_mean_size": 10.0}, "CCSD(T) against ωB97M-V": {"on_each_member's_sign": {"agree": 3, "disagree": 0}, "on_each_pair's_order": {"agree": 3, "disagree": 0}, "mean_difference": -0.0333, "mean_absolute_difference_as_percent_of_the_mean_size": 0.6, "mean_absolute_difference_in_changes_between_members_as_percent_of_their_mean_size": 25.0}}}, {"quantity": "the threshold at 0 K of dissociative attachment, with the electron on what remains, in eV", "methods_and_checks": ["A threshold is the least energy that an electron has to bring for the parts at rest, with no barrier or resonance calculated, and a negative one means that the step gives out energy. Single points in PySCF, in a triple-zeta basis with diffuse functions (quadruple zeta for CCSD(T)), on ωB97X-D3(BJ) structures, with a shared spin–orbit shift and, unless the value is vertical, zero-point energy. A member may never have been made. Each ion has the lowest form that any start reached. Other isomers weren't searched for, and may lie lower. Thresholds of attachment aren't checked against measurements."], "members": [{"member": "e⁻ + BEt → B⁻ + C2H5", "ωB97M-V": 3.51, "PBE0-D3(BJ)": 3.22, "r²SCAN-D4": 2.91, "B2GP-PLYP-D3(BJ)": 3.41, "CCSD(T)": 3.44}, {"member": "e⁻ + BEtCl → BCl⁻ + C2H5", "ωB97M-V": 2.66, "PBE0-D3(BJ)": 2.74, "r²SCAN-D4": 2.61, "B2GP-PLYP-D3(BJ)": 2.75, "CCSD(T)": 2.6}, {"member": "e⁻ + BEtCl2 → BCl2⁻ + C2H5", "ωB97M-V": 3.04, "PBE0-D3(BJ)": 3.08, "r²SCAN-D4": 2.91, "B2GP-PLYP-D3(BJ)": 3.08, "CCSD(T)": 2.95}], "agreement": {"margin": 0.05, "all methods": {"on_each_member's_sign": {"agree": 3, "disagree": 0}, "on_each_pair's_order": {"agree": 2, "disagree": 0, "too_close_to_tell": 1}}, "PBE0-D3(BJ) against ωB97M-V": {"on_each_member's_sign": {"agree": 3, "disagree": 0}, "on_each_pair's_order": {"agree": 3, "disagree": 0}, "mean_difference": -0.0567, "mean_absolute_difference_as_percent_of_the_mean_size": 4.5, "mean_absolute_difference_in_changes_between_members_as_percent_of_their_mean_size": 43.5}, "r²SCAN-D4 against ωB97M-V": {"on_each_member's_sign": {"agree": 3, "disagree": 0}, "on_each_pair's_order": {"agree": 2, "disagree": 0, "too_close_to_tell": 1}, "mean_difference": -0.26, "mean_absolute_difference_as_percent_of_the_mean_size": 8.5, "mean_absolute_difference_in_changes_between_members_as_percent_of_their_mean_size": 64.7}, "B2GP-PLYP-D3(BJ) against ωB97M-V": {"on_each_member's_sign": {"agree": 3, "disagree": 0}, "on_each_pair's_order": {"agree": 3, "disagree": 0}, "mean_difference": 0.01, "mean_absolute_difference_as_percent_of_the_mean_size": 2.5, "mean_absolute_difference_in_changes_between_members_as_percent_of_their_mean_size": 22.4}, "CCSD(T) against ωB97M-V": {"on_each_member's_sign": {"agree": 3, "disagree": 0}, "on_each_pair's_order": {"agree": 3, "disagree": 0}, "mean_difference": -0.0733, "mean_absolute_difference_as_percent_of_the_mean_size": 2.4, "mean_absolute_difference_in_changes_between_members_as_percent_of_their_mean_size": 3.5}}}]}